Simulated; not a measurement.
{"formula": "MnPO4", "space_group": "Pnma", "property": "band gap", "method": {"name": "HSE06, without phonons or spin–orbit coupling", "program": "dft", "known_error": "In our tests on 44 magnetic insulators of 3d metals, HSE06 missed the measured gap, mostly an edge of absorption, by 0.7 eV on average, and was usually too wide."}, "notes": ["Excitations within a partly filled d shell can absorb light far below this gap.", "Coordinates of k are in the reciprocal axes of the conventional cell.", "The remaining notes are on the crystal's structure and ground state.", "r²SCAN+U can choose the wrong magnetic order, or give one to a crystal that really has none."], "values": {"band_gap_eV": 2.97, "gap_type": "indirect, but nearly direct", "valence_top_at": "zone-boundary point k = (0, 0, 0.5)", "conduction_bottom_at": "Γ", "least_direct_gap_eV": 2.98, "least_direct_gap_at": "zone-boundary point k = (0, 0, 0.5)", "sizes_of_the_largest_moments_within_atomic_spheres_μB": {"Mn": 3.29}}, "structure": {"cell": {"a": 9.681, "b": 5.941, "c": 4.812}, "sites": [["Mn", "4c", 0.2134, 0.25, 0.0838], ["P", "4c", 0.4023, 0.25, 0.6012], ["O", "4c", 0.0583, 0.25, 0.8505], ["O", "4c", 0.3773, 0.25, 0.2872], ["O", "8d", 0.1673, 0.5476, 0.2477]], "relaxed_in": "r²SCAN+U (U = 1.7 eV on Mn)", "starting_structure": "a calculated one from the Open Quantum Materials Database"}, "ground_state": {"method": "r²SCAN+U", "program": "dft", "energy_above_hull_meV_per_atom": 16, "band_gap_eV": 1.49, "magnetic_order": "antiferromagnetic"}, "notes_on_the_results": {"notes": ["The remaining notes are on the crystal's structure and ground state.", "The crystal lies 16 meV per atom above another structure of this formula, one built by analogy with a form of MnAsO₄, in space group P2_1/c."]}, "run_times": {"this_property": ["HSE06 single point (24 atoms, 32 k-points, spin-polarised): 3.6 min on 16 vCPUs (Intel Xeon)."]}}